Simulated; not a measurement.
{"formula": "CuInW2O8", "space_group": "C2/c", "property": "quasiparticle band gap", "method": {"name": "G₀W₀ from r²SCAN with the DFT code's correction for the incomplete basis, without phonons or spin–orbit coupling, but for the values that name the coupling", "program": "The DFT code, with the basis correction from", "known_error": "In our tests on 40 compounds of Cu, G₀W₀ from r²SCAN with the basis correction and the self-energy's diagonal alone missed 26 measured band gaps by 0.3 eV on average (by 14% in the median) and by 0.8 at worst, and was too wide in 6 and too narrow in 20. It lay from 0.19 eV below to 0.78 eV above the 14 measured optical gaps, which excitons can lower, and differed from them by 7% in the median. Spin–orbit coupling was included in those tests."}, "notes": ["For the gap with spin–orbit coupling, each band edge is moved as the coupling moves it in r²SCAN.", "Coordinates of k are in the reciprocal axes of the conventional cell."], "values": {"band_gap_eV": 1.16, "gap_type": "indirect, but nearly direct", "valence_top_at": "near k = (0.68, 0, 0.48)", "conduction_bottom_at": "near k = (0.13, 0.98, −0.24)", "least_direct_gap_eV": 1.22, "least_direct_gap_at": "near k = (0.73, 0, 0.35)", "numerical_error_eV": 0.25, "quasiparticle_weight_at_valence_top": 0.56, "quasiparticle_weight_at_conduction_bottom": 0.71, "gap_between_the_same_states_in_r²SCAN_eV": 0.82, "gap_between_the_same_states_with_bare_exchange_eV": 12.2, "band_gap_with_spin_orbit_eV": 1.15, "least_direct_gap_with_spin_orbit_eV": 1.2}, "structure": {"cell": {"a": 9.583, "b": 11.667, "c": 4.97, "beta": 91.46}, "sites": [["Cu", "4e", 0, 0.1554, 0.25], ["In", "4e", 0, 0.6619, 0.25], ["W", "8f", 0.2412, 0.0883, 0.7474], ["O", "8f", 0.1187, 0.1877, 0.5963], ["O", "8f", 0.1292, 0.3178, 0.1024], ["O", "8f", 0.1454, 0.4474, 0.5618], ["O", "8f", 0.1419, 0.0502, 0.0563]], "relaxed_in": "r²SCAN", "starting_structure": "a measured one from the Crystallography Open Database"}, "ground_state": {"method": "r²SCAN", "program": "dft", "energy_above_hull_meV_per_atom": 0, "band_gap_eV": 0.82, "band_gap_with_spin_orbit_eV": 0.81, "magnetic_order": "none"}, "notes_on_the_results": {"notes": ["Other k-points, in another valley or along a flat band, lie so near an edge in energy that whether the gap is direct is too close to tell. Taken at face value, the valence band is 0.02 eV lower at the zone-boundary point k = (0.5, 0.5, −0.5) than at a point near k = (0.68, 0, 0.48), and the conduction band is 0.02 eV higher at the zone-boundary point k = (0, 1, 0) than at a point near k = (0.13, 0.98, −0.24).", "On 16 k-points, with the screening and the empty bands cut off at 100 eV, G₀W₀'s gap is an unconverged 1.19 eV between the final edge states. Extrapolating the mesh, from 8 and 16 points, changes that by −0.05 eV. The DFT code's own correction for the incomplete basis, taken from two further runs on that finer mesh, one without it and one with it and with the program's own choice of bands and screening cutoff, changes it by +0.03 eV. An edge lies between the mesh's points, where the correction is interpolated. The numerical error is about ±0.25 eV, mostly from the basis. The basis's share of that error isn't measured for this crystal, but is taken as 40% of the correction, and at least 0.25 eV.", "With a quasiparticle's weight this low, the one-step correction is unreliable.", "The compact d levels of Cu converge very slowly with the basis in GW, so where they form a band edge, the gap rests on the DFT code's correction for that basis, and may be off by a few tenths of an eV.", "Spin–orbit coupling changes r²SCAN's gap by under 0.02 eV.", "As is usual, this G₀W₀ takes only the self-energy's diagonal, and linearises the quasiparticle equation. The weights Z are from the runs without the basis correction.", "The DFT code gives the quasiparticle levels and their correction for the basis, and our own scripts extrapolate them in k-points and interpolate them onto a denser mesh of k-points."]}, "run_times": {"this_property": ["G₀W₀@r²SCAN quasiparticle energies with their ground state (24 atoms, 8 k-points, 739 bands, 100 eV screening cutoff): 37 s on 4 vCPUs (AMD EPYC).", "G₀W₀@r²SCAN quasiparticle energies with their ground state (24 atoms, 16 k-points, 739 bands, 100 eV screening cutoff): 23 s on 16 vCPUs (AMD EPYC).", "r²SCAN single point with band energies, 2 runs (24 atoms, 80 k-points): 8 s (bands at 5 k-points) and 12 s (bands at 4 k-points) on 16 vCPUs (AMD EPYC).", "G₀W₀@r²SCAN quasiparticle energies without the basis correction, with their ground state (24 atoms, 16 k-points, 739 bands, 100 eV screening cutoff): 49 s on 4 vCPUs (Intel Xeon).", "G₀W₀@r²SCAN quasiparticle energies with the basis correction, with their ground state (24 atoms, 16 k-points, 502 bands, 101 eV screening cutoff): 49 s on 4 vCPUs (Intel Xeon).", "r²SCAN+SOC single point with band energies (24 atoms, 54 k-points, with a search for the band edges over many further k-points): 25 s on 16 vCPUs (AMD EPYC).", "Together these used 27 vCPU-minutes."]}}